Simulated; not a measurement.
{"reaction": "[TiO(C₂H₅NO₂)(H₂O)₄]²⁺ + C₂H₅NO₂ ⇌ [TiO(C₂H₅NO₂)₂(H₂O)₃]²⁺ + H₂O", "what": "Exchange of hydroxide, oxide or water for C₂H₅NO₂, to give Ti(IV) with 2 × glycinate, at a net charge of +2", "ligand": {"name": "glycinate", "as_a_neutral_molecule": "C₂H₅NO₂", "SMILES_without_its_movable_protons,_and_with_its_donors_numbered": "[NH2:1]CC([O-:2])=[O:3]"}, "about": "An equilibrium in water at 25 °C and infinite dilution, of the sort that decides what wet etches, cleans and polishes dissolve and keep in solution. A complex here has one central atom, and is given in its lowest form found, with whatever number of bound waters that has. Ions and ligands are crossed to fill series, so many of these species would really precipitate, polymerise or react further, or form too slowly to be seen, and none of that is considered.", "series": ["Exchange of hydroxide, oxide or water for C₂H₅NO₂, to give M(IV) with 2 × glycinate, at a net charge of +2", "Exchange of hydroxide, oxide or water for L, with a charge of 0, to give Ti(IV) with 2 × L, at a net charge of +2", "Exchange of hydroxide, oxide or water for C₂H₅NO₂, to give Ti(IV) with n × glycinate, at a net charge of +2", "Exchange of hydroxide, oxide or water for C₂H₅NO₂, to give Ti(IV) with 2 × glycinate, at a net charge of q"], "method": {"solvent": "There are two models of the water, both inside a continuum. The fuller one gives each solute 12 explicit outer waters, beyond any that are bound to its centre. The other has no outer waters. The continuum has no hydrogen bonds, and hydrates small or highly charged ions too weakly, so without outer waters a reaction that neutralises charge is often too favourable by many powers of ten.", "structures": "The learned potential OrbMol-v2, with a cheap continuum and corrections from DFT, searched the number of bound waters, the donors, the protons' places, the shape and the conformation. The lowest forms were then relaxed in B3LYP-D4 by PySCF, in C-PCM water with SMD's radii, with def2-SVP on H to F, def2-TZVP on heavier atoms (less the main groups' f functions), and diffuse functions on N, chalcogens and halogens. They were ranked by their free energy in ωB97M-V, the main method, less 8 kJ/mol for each bound water, which is our estimate of its gain from outer waters. The lowest was given outer waters, as were any close second and any likely form with one or two more bound waters, which may last only among outer ones. The lowest of those was then taken, by that method and the potential's vibrations, or by DFT's own where those were in doubt. It's used in every method. The model with no outer waters uses the form from which that cluster was begun, which needn't be its own lowest. Except under its clusters, a species is described below as it is with no outer waters.", "outer_waters": "The learned potential searched about 250 arrangements of the outer waters on that form, and B3LYP-D4 relaxed the whole of the likeliest cluster in which the solute keeps its protons and ligands. Its vibrations are from one-sided differences of DFT's forces, less the potential's estimate of their anharmonic error. A solute X has the chemical potential of X(H₂O)₁₂, less that of (H₂O)₁₂ at a twelfth of the liquid's concentration. One minimum so stands for the liquid's many arrangements. Bound waters may come off as it relaxes, which leaves more than 12 outer ones, and those further ones are subtracted at water's own chemical potential. The solute's conformation isn't searched again among the waters, so it may keep an inner hydrogen bond that they would really open. A free ligand, or an ion with only water's ligands, usually has the mean of two or three independent searches. Any CCSD(T) value with outer waters is ωB97M-V's, plus what CCSD(T) changes in the reaction without them, in which each proton is for this counted as H₃O⁺ less H₂O. There is none if a species has another form among the waters.", "free_energies": "All methods share the terms for nuclear motion: a rigid rotor with B3LYP-D4's unscaled harmonic vibrations, from differences of its forces, with Grimme's free-rotor entropy for modes under about 100 cm⁻¹. Small imaginary wavenumbers, which waters' nearly free turns often give, count as real. The terms include the spin's multiplicity and the symmetry number, which for a complex and its clusters is that of its donors on the nearest ideal polyhedron, halved if it's chiral and its ligand isn't. A linear complex has the whole molecule's, if that is larger. Other forms, conformers and orbital degeneracy aren't counted. Solutes are at 1 mol/L, and water is the pure liquid.", "stand_ins": "So it searched again, with a closed-shell element standing in for the centre, for the outer waters of [TiO(C₂H₅NO₂)(H₂O)₄]²⁺, and for the outer waters of [TiO(C₂H₅NO₂)₂(H₂O)₃]²⁺. DFT relaxed both results with the real element, and the second was taken if it was clearly lower or a new form.", "energies": "Final energies are single points by PySCF, in the def2-TZVPD basis with density fitting, in SMD's continuum of water at 25 °C, with SMD18's radii for Br and I and at least 2 Å for each metal. Elements past Kr have def2's scalar-relativistic core potentials, and there is no other relativity, no spin–orbit coupling and no counterpoise correction. The second continuum is C-PCM, with 1.2 times the van der Waals radii (1.32 Å for H, and at least 2.4 Å for metals) and no surface tensions. The values in a vacuum are on the same structures. There most ions with two or more negative charges don't bind their last electrons, which only the basis holds in.", "water": "With outer waters, a water molecule's chemical potential is the step from (H₂O)₁₂ to (H₂O)₁₃, by the means of about 16 searches of each. Without them, it's that of one molecule in the continuum, at 55.34 mol/L.", "properties": "Charges, spins and Wiberg's bond orders are of ωB97M-V's orbitals in SMD, in intrinsic atomic orbitals that are built on the free atoms' Hartree–Fock orbitals. The frontier levels are that calculation's too, where the lowest empty one is often a diffuse state, and the dipole is about the centre of mass.", "tests": "Of 464 species that were searched again with twice the starts, 13 came out over 14 kJ/mol lower with outer waters, which is 2.5 powers of ten in a constant, and 13 as much higher. The largest fall was 25 kJ/mol. Of 925 searches of outer waters on ions that had several, 1 ended over 25 kJ/mol above their middle one, or the lower of two. Such a stray is left out, but wouldn't be noticed in a complex with a ligand, which nearly always has only one. In 189 reactions with no outer waters, ωB97M-V/def2-QZVPPD was 2.9 kJ/mol from the main method on average (4.2% of their free energies' mean size). In 189 reactions with no outer waters, ωB97M-V by Psi4 was 0.9 kJ/mol from the main method on average (1.3% of their free energies' mean size).", "runs": "The runs below include those on rival forms, whose warnings needn't apply to the forms that are used."}, "results": [{"model": "with 12 outer waters", "equation": "[TiO(C₂H₅NO₂)(H₂O)₄]²⁺ + C₂H₅NO₂ ⇌ [TiO(C₂H₅NO₂)₂(H₂O)₃]²⁺ + H₂O", "known_error": "We found too few measured constants of this sort to check it. As a rough guide, this is the check of our binding constants. Against 553 binding constants that were measured, or follow from measured constants, ωB97M-V's values with 12 outer waters were 2.5 powers of ten off on average (50% of their mean size), with a mean error of +1.8.", "scatter": "Independent searches of one solute's outer waters scatter by about 6 kJ/mol, which here is a standard deviation of about 1.5 in the value.", "log₁₀ K of exchange": {"ωB97M-V": -0.1, "PBE0-D3(BJ)": -0.1, "r²SCAN-D4": -1.3}, "agreement": "The 3 methods agree in sign, and span 1.2. They share the structures and the model of the water, whose errors aren't in that spread."}, {"model": "with no outer waters", "equation": "[TiO(C₂H₅NO₂)(H₂O)₄]²⁺ + C₂H₅NO₂ ⇌ [TiO(C₂H₅NO₂)₂(H₂O)₃]²⁺ + H₂O", "known_error": "We found too few measured constants of this sort to check it. As a rough guide, this is the check of our binding constants. Against 553 binding constants that were measured, or follow from measured constants, ωB97M-V's values with no outer waters were 9.3 powers of ten off on average (185% of their mean size), with a mean error of +9.3.", "log₁₀ K of exchange": {"ωB97M-V": 7.5, "PBE0-D3(BJ)": 7.8, "r²SCAN-D4": 8.3, "LC-ωPBE-D3(BJ)": 7.4}, "agreement": "The 4 methods agree in sign, and span 0.9, or 12% of ωB97M-V's value. They share the structures and the model of the water, whose errors aren't in that spread.", "in_another_continuum": {"ωB97M-V in C-PCM": 11.9}}], "free_energy's_parts_kJ_per_mol": {"ωB97M-V energy in a vacuum": -311.0, "ωB97M-V SMD solvation": 237.4, "B3LYP-D4 nuclear motion, with spin and symmetry": 30.8, "total with no outer waters": -42.8, "ωB97M-V change to the model with outer waters": 43.5, "total with 12 outer waters": 0.7}, "species": [{"species": "[TiO(C₂H₅NO₂)(H₂O)₄]²⁺", "spin": "singlet", "coordination_number": 6, "shape": "distorted octahedral", "opposite_each_other": ["H₂O and H₂O", "H₂O and O", "H₂O and carboxyl O of C₂H₅NO₂"], "bonds_to_the_centre": [{"donor": "carboxyl O of C₂H₅NO₂", "B3LYP-D4_lengths_Å": [1.93], "ωB97M-V_bond_orders": [0.62]}, {"donor": "O", "B3LYP-D4_lengths_Å": [1.621], "ωB97M-V_bond_orders": [2.08]}, {"donor": "H₂O", "B3LYP-D4_lengths_Å": [2.089, 2.128, 2.146, 2.414], "ωB97M-V_bond_orders": [0.39, 0.34, 0.33, 0.15]}], "ωB97M-V_charges_e": {"Ti": 1.42, "C₂H₅NO₂": 0.38, "O": -0.57, "H₂O, on average": 0.19}, "the_ligands'_movable_protons_are_on": {"amine N": 1}, "most_positive_proton": {"on": "O", "ωB97M-V_charge_e": 0.454, "B3LYP-D4_bond_length_Å": 0.972}, "ωB97M-V_levels_eV": {"highest filled": -10.904, "lowest empty": 0.135}, "ωB97M-V_dipole_D": 21.72, "ωB97M-V_SMD_solvation_energy_kJ_per_mol": -1004.1, "B3LYP-D4_zero_point_energy_kJ_per_mol": 487.2, "symmetry_number": 1, "searched": {"relaxations by the learned potential": 528, "constitutions ranked by DFT": 77, "forms that DFT began to relax": 22}, "other_forms": [{"form": "[Ti(C₂H₅NO₂)(OH)₂(H₂O)₃]²⁺", "spin": "singlet", "shape": "octahedral", "donors": {"carboxyl O of C₂H₅NO₂": 1, "OH": 2, "H₂O": 3}, "the_ligands'_movable_protons_are_on": {"amine N": 1}, "free_energy_above_it_with_no_outer_waters_kJ_per_mol": {"ωB97M-V": -5.2, "PBE0-D3(BJ)": -10.9, "r²SCAN-D4": -20.1, "LC-ωPBE-D3(BJ)": -0.9}}, {"form": "[Ti(C₂H₆NO₂)(OH)₃(H₂O)₂]²⁺", "spin": "singlet", "shape": "octahedral", "donors": {"carboxyl O of C₂H₆NO₂": 1, "H₂O": 2, "OH": 3}, "the_ligands'_movable_protons_are_on": {"amine N": 1, "carboxyl O": 1}, "free_energy_above_it_with_no_outer_waters_kJ_per_mol": {"ωB97M-V": 1.0, "PBE0-D3(BJ)": -4.6, "r²SCAN-D4": -13.7, "LC-ωPBE-D3(BJ)": 5.4}}], "forms_compared_with_outer_waters": {"about": "Each is from its own search, and as DFT left it. Their free energies are by ωB97M-V and the learned potential's vibrations, and are unsure by about 10 kJ/mol. ", "forms": [{"form": "[TiO(C₂H₅NO₂)(H₂O)₄]²⁺", "spin": "singlet", "shape": "octahedral", "donors": {"carboxyl O of C₂H₅NO₂": 1, "O": 1, "H₂O": 4}, "the_ligands'_movable_protons_are_on": {"amine N": 1}, "free_energy_kJ_per_mol": 0}, {"form": "[Ti(C₂H₅NO₂)(OH)₂(H₂O)₃]²⁺", "spin": "singlet", "shape": "octahedral", "donors": {"carboxyl O of C₂H₅NO₂": 1, "OH": 2, "H₂O": 3}, "the_ligands'_movable_protons_are_on": {"amine N": 1}, "free_energy_kJ_per_mol": 4}]}, "its_clusters_with_outer_waters": [{"hydrogen_bonds_given_to_the_outer_waters": 9, "hydrogen_bonds_taken_from_them": 3, "ωB97M-V_charge_on_them_e": 0.62, "B3LYP-D4_bonds_to_the_centre_Å": {"carboxyl O of C₂H₅NO₂": [1.969], "O": [1.637], "H₂O": [2.046, 2.061, 2.095, 2.568]}, "ωB97M-V_chemical_potential_less_that_with_no_outer_waters_kJ_per_mol": -46.8}]}, {"species": "C₂H₅NO₂", "spin": "singlet", "the_ligands'_movable_protons_are_on": {"amine N": 1}, "most_positive_proton": {"on": "N", "ωB97M-V_charge_e": 0.39, "B3LYP-D4_bond_length_Å": 1.029}, "ωB97M-V_most_negative_donor's_charge_e": -0.76, "ωB97M-V_levels_eV": {"highest filled": -9.966, "lowest empty": 1.012}, "ωB97M-V_dipole_D": 15.44, "ωB97M-V_SMD_solvation_energy_kJ_per_mol": -195.6, "B3LYP-D4_zero_point_energy_kJ_per_mol": 213.5, "symmetry_number": 1, "searched": {"relaxations by the learned potential": 264, "constitutions ranked by DFT": 4, "forms that DFT began to relax": 11}, "its_clusters_with_outer_waters": [{"hydrogen_bonds_given_to_the_outer_waters": 3, "hydrogen_bonds_taken_from_them": 3, "ωB97M-V_charge_on_them_e": -0.06, "ωB97M-V_chemical_potential_less_that_with_no_outer_waters_kJ_per_mol": -8.4}, {"hydrogen_bonds_given_to_the_outer_waters": 2, "hydrogen_bonds_taken_from_them": 3, "ωB97M-V_charge_on_them_e": -0.11, "ωB97M-V_chemical_potential_less_that_with_no_outer_waters_kJ_per_mol": -5.4}, {"hydrogen_bonds_given_to_the_outer_waters": 3, "hydrogen_bonds_taken_from_them": 5, "ωB97M-V_charge_on_them_e": -0.12, "ωB97M-V_chemical_potential_less_that_with_no_outer_waters_kJ_per_mol": -6.4}]}, {"species": "[TiO(C₂H₅NO₂)₂(H₂O)₃]²⁺", "spin": "singlet", "coordination_number": 6, "shape": "distorted octahedral", "opposite_each_other": ["H₂O and H₂O", "H₂O and carboxyl O of C₂H₅NO₂", "O and carboxyl O of C₂H₅NO₂"], "bonds_to_the_centre": [{"donor": "carboxyl O of C₂H₅NO₂", "B3LYP-D4_lengths_Å": [2.002, 2.239], "ωB97M-V_bond_orders": [0.5, 0.22]}, {"donor": "O", "B3LYP-D4_lengths_Å": [1.634], "ωB97M-V_bond_orders": [2.01]}, {"donor": "H₂O", "B3LYP-D4_lengths_Å": [2.057, 2.086, 2.125], "ωB97M-V_bond_orders": [0.43, 0.38, 0.34]}], "ωB97M-V_charges_e": {"Ti": 1.42, "C₂H₅NO₂, on average": 0.34, "O": -0.61, "H₂O, on average": 0.17}, "the_ligands'_movable_protons_are_on": {"amine N": 2}, "most_positive_proton": {"on": "O", "ωB97M-V_charge_e": 0.453, "B3LYP-D4_bond_length_Å": 0.971}, "ωB97M-V_levels_eV": {"highest filled": -10.832, "lowest empty": 0.126}, "ωB97M-V_dipole_D": 23.94, "ωB97M-V_SMD_solvation_energy_kJ_per_mol": -931.5, "B3LYP-D4_zero_point_energy_kJ_per_mol": 644.4, "symmetry_number": 1, "searched": {"relaxations by the learned potential": 264, "constitutions ranked by DFT": 32, "forms that DFT began to relax": 9}, "B3LYP-D4_harmonic_wavenumbers_cm⁻¹": "26 49 70 82 86 94 114 119 133 139 150 168 185 194 206 214 222 234 238 245 260 277 282 299 316 325 336 393 409 446 520 568 594 599 606 630 659 667 703 830 886 896 907 920 945 982 1035 1047 1102 1103 1107 1118 1329 1330 1343 1356 1401 1412 1470 1476 1491 1498 1556 1561 1564 1578 1578 1584 1593 1618 1641 2953 3104 3105 3171 3171 3294 3343 3408 3453 3487 3491 3502 3737 3780 3794 3819", "B3LYP-D4_atoms_Å": "Ti 0.000 0.000 0.000; N 0.341 4.249 3.456; C 0.895 2.946 3.015; C 0.273 2.496 1.709; O 0.706 1.369 1.278; O -0.581 3.197 1.142; H -0.673 4.194 3.630; H 0.489 4.986 2.752; H 1.983 3.048 2.893; H 0.697 2.196 3.793; N -3.373 2.410 1.859; C -3.171 1.302 2.828; C -2.263 0.226 2.248; O -1.965 0.326 1.021; O -1.847 -0.667 3.021; H -3.832 2.082 1.000; H -3.959 3.152 2.264; H -4.150 0.874 3.086; H -2.718 1.716 3.738; O 1.369 -0.443 -0.775; O 0.035 -1.488 1.420; O -1.271 -1.069 -1.262; O -0.589 1.715 -1.109; H 0.788 4.559 4.330; H -2.465 2.829 1.581; H -0.627 -1.344 2.170; H 0.860 -1.864 1.768; H -2.231 -0.919 -1.257; H -1.011 -1.311 -2.166; H -1.371 1.627 -1.679; H -0.775 2.442 -0.460", "its_clusters_with_outer_waters": [{"hydrogen_bonds_given_to_the_outer_waters": 7, "hydrogen_bonds_taken_from_them": 3, "ωB97M-V_charge_on_them_e": 0.45, "B3LYP-D4_bonds_to_the_centre_Å": {"carboxyl O of C₂H₅NO₂": [2.033, 2.533], "O": [1.631], "H₂O": [2.01, 2.057, 2.093]}, "ωB97M-V_chemical_potential_less_that_with_no_outer_waters_kJ_per_mol": -19.1}], "the_first_cluster's_B3LYP-D4_atoms_Å": "Ti 0.000 0.000 0.000; N 0.062 5.283 1.800; C 0.802 4.081 1.359; C -0.077 3.015 0.728; O 0.469 1.864 0.664; O -1.207 3.286 0.273; H -0.466 5.101 2.704; H -0.599 5.632 1.079; H 1.548 4.372 0.603; H 1.337 3.658 2.219; N -3.585 2.501 1.809; C -2.929 1.931 3.006; C -1.955 0.827 2.620; O -2.042 0.356 1.455; O -1.102 0.466 3.475; H -4.141 1.796 1.313; H -4.215 3.308 2.067; H -3.698 1.532 3.683; H -2.393 2.733 3.524; O 1.299 -0.373 -0.912; O 0.661 -0.658 1.833; O -1.060 -1.659 -0.404; O -1.233 1.057 -1.320; H 0.722 6.045 1.995; H -2.868 2.847 1.148; H 0.058 -0.381 2.582; H 0.928 -1.612 1.944; H -2.034 -1.733 -0.232; H -0.752 -2.357 -1.074; H -2.065 0.629 -1.692; H -1.491 1.914 -0.908; O -0.114 -3.404 -2.055; H 0.720 -3.661 -1.577; H -0.644 -4.214 -2.106; O 2.144 -3.870 -0.640; H 1.919 -3.684 0.300; H 2.482 -4.779 -0.644; O -5.087 4.699 2.526; H -6.065 4.597 2.607; H -4.927 5.410 1.853; O -3.682 4.984 4.838; H -4.231 4.936 4.015; H -3.915 5.830 5.250; O -0.996 4.832 4.263; H -1.963 4.878 4.457; H -0.690 3.953 4.593; O -1.998 5.870 -0.227; H -1.852 4.898 -0.247; H -1.726 6.195 -1.098; O -3.399 -0.106 -2.259; H -4.103 0.521 -2.483; H -3.712 -0.579 -1.454; O -4.485 6.615 0.683; H -3.614 6.351 0.297; H -5.100 6.630 -0.067; O -7.820 4.413 2.793; H -8.188 3.697 2.252; H -8.076 4.186 3.701; O -0.014 2.391 5.101; H -0.232 2.189 6.023; H -0.438 1.672 4.573; O 1.419 -3.212 1.989; H 2.144 -3.348 2.622; H 0.704 -3.792 2.300; O -3.667 -1.355 0.161; H -4.248 -1.964 0.641; H -3.344 -0.689 0.810"}], "run_times": ["a search by a learned potential (OrbMol-v2, with a cheap continuum), with single points by B3LYP-D4 in C-PCM water in PySCF, 5 runs (3 to 27 atoms): 18 to 687 s each on 8 vCPUs (AMD EPYC, Intel Xeon).", "relaxation of the likeliest forms by B3LYP-D4 in C-PCM water, in PySCF, 3 runs (24 to 27 atoms): 629 to 857 s each on 8 vCPUs (AMD EPYC).", "a search by a learned potential (OrbMol-v2, with a cheap continuum), with single points and forces by B3LYP-D4 in C-PCM water in PySCF (27 atoms): 845 s on 8 vCPUs (AMD EPYC).", "relaxation of the likeliest forms by B3LYP-D4 in C-PCM water, in PySCF, 3 runs (3 to 10 atoms): 17 to 198 s each on 4 vCPUs (AMD EPYC).", "vibrations by B3LYP-D4 in C-PCM water, in PySCF, 2 runs (3 to 10 atoms): 5 to 87 s each on 4 vCPUs (AMD EPYC).", "def2-TZVPD single points in PySCF, in four functionals in SMD water, and in ωB97M-V also in C-PCM and a vacuum, 11 runs (3 to 27 atoms): 11 to 2,260 s each on 4 vCPUs (AMD EPYC, Intel Xeon).", "vibrations by B3LYP-D4 in C-PCM water, in PySCF, 4 runs (24 to 31 atoms): 770 to 1,850 s each on 16 vCPUs (AMD EPYC, Intel Xeon).", "a search for forms with more bound waters by a learned potential (OrbMol-v2, with a cheap continuum), with single points by B3LYP-D4 in C-PCM water in PySCF, 2 runs (27 to 34 atoms): 92 to 129 s each on 8 vCPUs (AMD EPYC).", "a search of outer waters by a learned potential (OrbMol-v2, with a cheap continuum), 6 runs (46 to 67 atoms): 730 to 1,493 s each on 32 vCPUs (AMD EPYC, Intel Xeon).", "relaxation with outer waters by B3LYP-D4 in C-PCM water, in PySCF, 7 runs (46 to 60 atoms): 357 to 1,761 s each on 16 vCPUs (AMD EPYC).", "a search of outer waters by a learned potential (OrbMol-v2, with a cheap continuum), with a closed-shell stand-in for the centre, 3 runs (60 to 67 atoms): 1,609 to 1,903 s each on 32 vCPUs (AMD EPYC, Intel Xeon).", "def2-TZVPD single points in PySCF, in three functionals in SMD water, 3 runs (60 to 67 atoms): 961 to 1,471 s each on 32 vCPUs (AMD EPYC).", "vibrations with outer waters by B3LYP-D4 in C-PCM water, in PySCF, 10 runs (46 to 67 atoms): 1,447 to 3,727 s each on 32 vCPUs (AMD EPYC, Intel Xeon).", "def2-TZVPD single points in PySCF, in three functionals in SMD water, 3 runs (46 atoms): 569 to 579 s each on 16 vCPUs (AMD EPYC).", "a search by a learned potential (OrbMol-v2, with a cheap continuum), with single points and forces by B3LYP-D4 in C-PCM water in PySCF (34 atoms): 1,291 s on 16 vCPUs (Intel Xeon).", "relaxation of the likeliest forms by B3LYP-D4 in C-PCM water, in PySCF (31 atoms): 1,374 s on 16 vCPUs (Intel Xeon).", "def2-TZVPD single points in PySCF, in four functionals in SMD water, and in ωB97M-V also in C-PCM and a vacuum, 3 runs (31 atoms): 1,319 to 1,493 s each on 8 vCPUs (AMD EPYC, Intel Xeon).", "relaxation with outer waters by B3LYP-D4 in C-PCM water, in PySCF, 2 runs (67 atoms): 1,666 to 1,701 s each on 32 vCPUs (AMD EPYC)."]}